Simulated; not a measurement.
{"formula": "NiRuGaAl", "space_group": "Pmmm", "property": "optical response and colour of a metal", "method": {"name": "r²SCAN", "program": "dft", "known_error": "In our tests on 21 metals, its reflectance near 633 nm missed the measured one by 4 percentage points in the median, but by 19 to 28 in copper, TiN and AuAl₂, and in an earlier test by 38 in VN."}, "notes": ["The spectrum is that of independent particles, without local fields or spin–orbit coupling. The free electrons' damping isn't calculated, but taken as 0.1 eV. The transitions between bands are smeared by 0.1 eV, and their lifetimes, which would smooth peaks and dips, are left out.", "A reflectance is a flat surface's at normal incidence, and the colour is that of its mirror reflection in daylight. They and ε are means over polarisations. The film is free-standing and has that mean ε, and the sunlight is AM1.5G. The sphere is far smaller than the wavelength, and a value for a range is a mean over photon energy.", "The lowest plasmon is taken as the first energy at which ε₁ rises through zero with an ε₂ under 2, or under 5 if that zero is sharp. The strongest peak of energy loss can lie far higher. Over 8 eV ε₁ often grazes zero, so the plasmon can be many eV wide, and another zero could have counted. Its energy hasn't been tested against measurement."], "structure": {"cell": {"a": 3.032, "b": 4.068, "c": 4.091}, "sites": [["Ni", "1a", 0, 0, 0], ["Ru", "1g", 0, 0.5, 0.5], ["Ga", "1f", 0.5, 0.5, 0], ["Al", "1d", 0.5, 0, 0.5]], "relaxed_in": "r²SCAN", "starting_structure": "a calculated one from the Alexandria database"}, "values": {"unscreened_plasma_energy_of_free_electrons_eV": 4.84, "least_unscreened_plasma_energy_over_polarisations_eV": 4.7, "polarisation_of_plasmon_and_onset": "none, as they are those of the mean ε", "lowest_plasmon_eV": 20.04, "interband_onset_eV": null, "reflectance_percent": {"450 nm": 44, "550 nm": 52, "633 nm": 57, "650 nm": 57}, "permittivity_at_633_nm": {"ε1": -3.1, "ε2": 20}, "interband_ε2": {"0.5 eV": 15, "0.75 eV": 17, "1 eV": 18, "1.25 eV": 21, "1.5 eV": 24, "2 eV": 19, "3 eV": 11, "5 eV": 6.0}, "plasmonic_quality_−ε1/ε2_at_633_nm": 0.15, "colour_CIELAB": {"L*": 77, "a*": 0, "b*": 7, "C*": 8}, "sunlight_absorbed_by_an_opaque_piece_percent": 46, "daylight_through_a_10_nm_film_percent": 28, "width_of_hyperbolic_range_eV": 0.0, "absorption_of_a_small_sphere_in_water_um2_per_um3": {"400 to 700 nm": 18, "700 to 1350 nm": 5.5}, "mean_interband_ε2_from_800_to_2500_nm": 19}, "ground_state": {"method": "r²SCAN", "program": "dft", "energy_above_hull_meV_per_atom": 2, "magnetic_order": "none"}, "notes_on_the_results": {"notes": ["The free electrons' plasma energy is 4.84 eV (4.8 along a, 5.0 along b and 4.7 along c). The mean ε₁ first rises through zero at 0.98 eV, but with an ε₂ of 21 that is too damped to count as a plasmon. The lowest zero that is sharp, or has little loss, is the plasmon at 20.04 eV.", "Up to 8 eV, the mean ε₂ of the transitions between bands has a local peak of 25 at 1.6 eV. It is already over 1 at 0.3 eV, the lowest energy that is looked at, so no onset is given. A clear window, in which it stays under 1 just above the plasmon, is looked for only where the plasmon lies under 5 eV.", "At 633 nm, depending on the polarisation, it reflects 61% along a, 54% along b and 55% along c, a contrast of 7 points.", "Between 0.5 and 5 eV, a small sphere of it in water absorbs with its most prominent peak at 3.94 eV, where its cross-section for each volume is 42 μm² per μm³ and ε is 0.41 + 7.0i for the polarisation that absorbs most. The sphere's plasmon needs ε₁ near −3.5 and a small ε₂.", "From 2.82 eV to 3.55 eV, ε₁ is negative for one polarisation and positive for another, and that is the widest of several such stretches. But to count as hyperbolic it has to be larger in size than ε₂ in both, and no such range is 0.05 eV wide. Within that stretch it comes nearest at 3.16 eV, where ε is −2.3 + 11i along a, −0.01 + 10i along b and 1.4 + 9.3i along c."]}, "run_times": {"this_property": ["r²SCAN single point with independent-particle optics (4 atoms, 1,134 k-points, 567-point k-mesh for the optics, 53 bands, k·p interpolation between the k-points): 34 s on 4 vCPUs (AMD EPYC)."]}}